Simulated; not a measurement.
{"formula": "Ca3Ag3AsP2", "space_group": "P-62m", "property": "electric field gradients and quadrupole couplings", "method": {"name": "r²SCAN", "program": "dft", "known_error": "These runs use's own PAW data, which differ from the ground state's."}, "notes": ["The gradients are for atoms at rest. Vzz is the tensor's principal value of largest size. A coupling is the size of eQVzz/h, for the isotope's tabulated quadrupole moment Q (Stone, IAEA, INDC(NDS)-0833, 2021)."], "caution": "Some of these results are doubtful; see the notes after them.", "structure": {"cell": {"a": 7.087, "c": 4.22}, "sites": [["Ca", "3f", 0.4159, 0, 0], ["Ag", "3g", 0.7419, 0, 0.5], ["As", "1a", 0, 0, 0], ["P", "2d", "1/3", "2/3", 0.5]], "relaxed_in": "r²SCAN", "starting_structure": "a calculated one from the Open Quantum Materials Database"}, "values": {"sites": {"Ca": {"Vzz_1e21_V_per_m2": 1.04, "asymmetry": 0.35, "isotope": "43Ca", "quadrupole_coupling_size_MHz": 1.02, "highest_NQR_line_MHz": 0.216}, "Ag": {"Vzz_1e21_V_per_m2": 3.93, "asymmetry": 0.21}, "As": {"Vzz_1e21_V_per_m2": 8.86, "asymmetry": 0.0, "Vzz_axis": "along c", "isotope": "75As", "quadrupole_coupling_size_MHz": 66.6, "highest_NQR_line_MHz": 33.3}, "P": {"Vzz_1e21_V_per_m2": -5.24, "asymmetry": 0.0}}}, "ground_state": {"method": "r²SCAN", "program": "dft", "energy_above_hull_meV_per_atom": 0, "magnetic_order": "none"}, "notes_on_the_results": {"notes": ["By Löwdin's projections in the DFT code, As's p orbital along the axis of Vzz holds 1.38 electrons, and the two across it 1.44 each on average. These counts move charge from anions to cations, so they compare only between sites with like neighbours, and to about 0.03 electron. In our tests an imbalance of under 0.2 electron followed the gradient poorly.", "At Ca, Ag and P, a coarser mesh of k-points may change the gradient by up to a quarter, or by 0.04 × 10²¹ V/m² where it is small.", "The remaining notes are on the crystal's structure and ground state.", "The ground state's bands, in r²SCAN, touch or overlap only slightly, and that functional can close a real gap."]}, "run_times": {"this_property": ["r²SCAN single point with electric field gradients (9 atoms, 2,736 k-points): 2.3 min on 4 vCPUs (Intel Xeon).", "r²SCAN single point with electric field gradients on a coarser k-mesh as a check (9 atoms, 1,215 k-points): 77 s on 4 vCPUs (Intel Xeon).", "r²SCAN single point (9 atoms, 243 k-points): 13 s on 4 vCPUs (AMD EPYC).", "Together these used 15 vCPU-minutes."]}}